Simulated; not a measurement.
{"formula": "InGaAlSb3", "space_group": "Imm2", "property": "Seebeck coefficient against doping and temperature", "of": {"carriers": "holes"}, "method": {"name": "Boltzmann equation at a constant relaxation time, on r²SCAN's bands with spin–orbit coupling and without rVV10", "program": "The DFT code and BoltzTraP2 26.3.1", "known_error": "In our tests on 18 doped crystals with gaps under 1 eV in r²SCAN, it missed 76 measured coefficients by 24 μV/K in the median, and nine in ten by under 100. Our checks add no k-points between the lines that a note describes, so a value can occasionally be off by several times what they show, above all where many bands cross near an edge, as in a supercell."}, "notes": ["Each mass is that of one parabolic band with as many holes and the same conductivity or Seebeck coefficient. Those are of the holes alone, and count the undoped crystal's own among them.", "The values without an axis are for grains of all orientations side by side.", "While one sign of carrier conducts, the coefficient depends on how the relaxation time changes with energy, and not on its length. The second set of values has scattering in proportion to the density of states, which in doped crystals missed measurements by more, nearly always falling short, and sometimes had the wrong sign.", "Doping only moves the Fermi level in the static crystal's bands, which is crude at 10²¹ per cm³. Phonon drag and polarons are left out, and whether the crystal can be so doped or so heated isn't calculated.", "The remaining notes are on the crystal's structure and ground state.", "Without spin–orbit coupling, a narrow gap in r²SCAN+rVV10 of a compound of Sb, Te, Hg or Tl can be too wide as well as too narrow.", "With spin–orbit coupling a gap in r²SCAN+rVV10 is usually too narrow, so it needn't be nearer the real one than the gap without."], "caution": "Some of these results are doubtful; see the notes after them.", "structure": {"cell": {"a": 4.417, "b": 4.424, "c": 18.834}, "sites": [["In", "2a", 0, 0, 0], ["Ga", "2a", 0, 0, 0.3305], ["Al", "2a", 0, 0, 0.6705], ["Sb", "2b", 0, 0.5, 0.2509], ["Sb", "2b", 0, 0.5, 0.5911], ["Sb", "2b", 0, 0.5, 0.9095]], "relaxed_in": "r²SCAN+rVV10", "starting_structure": "a calculated one from the Materials Project"}, "values": {"net_doping_per_cm3": [1e+18, 1e+19, 1e+20, 1e+21], "seebeck_coefficient_microvolt_per_K": {"300 K": [364, 201, 78, null], "600 K": [472, 306, 142, 51], "900 K": [-12, 345, 194, 74]}, "seebeck_coefficient_with_scattering_by_density_of_states_microvolt_per_K": {"300 K": [228, 93, 39, null], "600 K": [171, 197, 78, 7], "900 K": [-248, 124, 112, 16]}, "seebeck_coefficient_by_axis_microvolt_per_K": {"a": {"300 K": [361, 204, 79, null], "600 K": [469, 309, 144, 56], "900 K": [-79, 341, 197, 81]}, "b": {"300 K": [348, 190, 77, null], "600 K": [467, 301, 142, 56], "900 K": [3, 345, 195, 80]}, "c": {"300 K": [388, 211, 77, null], "600 K": [482, 310, 141, 40], "900 K": [57, 349, 190, 57]}}, "conductivity_over_relaxation_time_1e18_per_ohm_m_s": {"300 K": [0.091, 0.81, 7.2, null], "600 K": [0.078, 0.75, 6.9, 52], "900 K": [0.23, 0.72, 6.6, 50]}, "conductivity_over_relaxation_time_by_axis_1e18_per_ohm_m_s": {"a": {"300 K": [0.087, 0.77, 7.1, null], "600 K": [0.076, 0.72, 6.8, 53], "900 K": [0.25, 0.71, 6.5, 52]}, "b": {"300 K": [0.11, 0.92, 7.6, null], "600 K": [0.086, 0.81, 7.3, 57], "900 K": [0.24, 0.77, 6.9, 55]}, "c": {"300 K": [0.077, 0.76, 7.0, null], "600 K": [0.073, 0.71, 6.7, 46], "900 K": [0.19, 0.68, 6.2, 43]}}, "undoped_seebeck_coefficient_microvolt_per_K": {"300 K": -524, "600 K": -280, "900 K": -206}, "undoped_seebeck_coefficient_with_scattering_by_density_of_states_microvolt_per_K": {"300 K": -748, "600 K": -378, "900 K": -255}, "undoped_seebeck_coefficient_by_axis_microvolt_per_K": {"a": {"300 K": -560, "600 K": -332, "900 K": -262}, "b": {"300 K": -492, "600 K": -263, "900 K": -193}, "c": {"300 K": -518, "600 K": -232, "900 K": -144}}, "undoped_conductivity_over_relaxation_time_1e18_per_ohm_m_s": {"300 K": 0.00011, "600 K": 0.026, "900 K": 0.25}, "undoped_conductivity_over_relaxation_time_by_axis_1e18_per_ohm_m_s": {"a": {"300 K": 0.00012, "600 K": 0.03, "900 K": 0.3}, "b": {"300 K": 0.00012, "600 K": 0.028, "900 K": 0.26}, "c": {"300 K": 9.1e-05, "600 K": 0.022, "900 K": 0.2}}, "undoped_carriers_of_each_sign_per_cm3": {"300 K": 200000000000000.0, "600 K": 7.6e+16, "900 K": 1e+18}, "fermi_level_below_the_valence_band_top_eV": {"300 K": [-0.03, 0.04, 0.17, null], "600 K": [-0.14, -0.02, 0.15, 0.5], "900 K": [-0.24, -0.1, 0.11, 0.48]}, "conductivity_mass_in_electron_masses": {"300 K": [0.31, 0.35, 0.39, null], "600 K": [0.37, 0.38, 0.41, 0.54], "900 K": [0.4, 0.41, 0.43, 0.56]}, "seebeck_mass_in_electron_masses": {"300 K": [0.36, 0.45, 0.58, null], "600 K": [0.52, 0.54, 0.61, 0.86], "900 K": [0.6, 0.61, 0.66, 0.85]}, "highest_power_factor_over_relaxation_time_1e10_W_per_m_K2_s": {"300 K": 4.5, "600 K": 15, "900 K": 30}, "doping_at_that_power_factor_per_cm3": {"300 K": 5e+19, "600 K": 5e+20, "900 K": 5e+20}, "seebeck_coefficient_at_that_power_factor_microvolt_per_K": {"300 K": 106, "600 K": 74, "900 K": 106}, "with_a_coefficient_of_at_least_100_microvolt_per_K": {"highest_power_factor_over_relaxation_time_1e10_W_per_m_K2_s": {"600 K": 15}, "doping_at_that_power_factor_per_cm3": {"600 K": 2e+20}, "seebeck_coefficient_at_that_power_factor_microvolt_per_K": {"600 K": 101}}, "gap_of_these_bands_eV": 0.44}, "ground_state": {"method": "r²SCAN+rVV10", "program": "dft", "energy_above_hull_meV_per_atom": 13, "magnetic_order": "none"}, "notes_on_the_results": {"notes": ["The undoped crystal's own electrons and holes change the coefficient by 10 μV/K or more up to 10¹⁸ per cm³ at 600 K and up to 10¹⁹ at 900 K, and the second set's often at heavier doping and lower temperature too. Those values, of which some even have their sign reversed, hang on the gap, and on giving electrons and holes the same relaxation time. r²SCAN usually makes a gap too narrow. HSE06 gives these bands a gap of 0.72 eV.", "The bands have a gap of 0.44 eV, against a gap of 0.65 eV without spin–orbit coupling.", "Within 0.3 eV of their top, the valence bands have maxima at Γ (one valley) and at Γ (one valley, 0.07 eV lower).", "The sums count the calculated bands' states within 1.2 eV of the band edges, with BoltzTraP2's limit on the Fermi function's argument (fd._FD_XMAX) set to 60. For the second set, our script finds the mean squared velocity at each energy in bins of 0.005 meV, on up to eight randomly shifted k-meshes.", "BoltzTraP2 interpolated the bands from 1,016 k-points that symmetry leaves distinct, and misses further points near the edges by about 1 meV. The crystal's lattice planes lie up to 9.4 Å apart, so each k-point near a band edge was put on a line of 16 across the zone, at right angles to those planes. As a check, the sums were repeated with lines of half as many, and with a Fourier series that is smoother from one line to the next, each time with other random shifts. That changes the given tables of Seebeck coefficients and conductivities by 3% or less, with a coefficient's size taken as at least 86 μV/K and at most 500.", "The undoped values hang on the gap, and the coefficient above all on the assumption that electrons and holes have the same relaxation time. At 300 and 600 K they hold only for a perfect crystal, since a real one's defects can outnumber so few carriers.", "A null Seebeck coefficient at one doping is where the Fermi level would lie over 0.5 eV beyond the gap, which wasn't calculated.", "The highest power factor is sought among the dopings of 10¹⁷ to 10²¹ per cm³ that give the coefficient the carriers' own sign, and leave the Fermi level within 0.5 eV of the gap. At 600 K its coefficient is under 100 μV/K in size, so the carriers' own conduction of heat would leave a poor thermoelectric."]}, "run_times": {"this_property": ["r²SCAN single point, 2 runs (6 atoms): 11 s (48 k-points) and 31 s (200 k-points) on 4 vCPUs (AMD EPYC).", "r²SCAN single point with band energies, 2 runs (6 atoms, 147 k-points): 13 s (bands at 4 k-points) and 29 s (bands at 110 k-points) on 4 vCPUs (AMD EPYC).", "r²SCAN+SOC single point with band energies, 4 runs (6 atoms, 100 k-points): from 19 s (bands at 27 k-points) to 43 s (bands at 49 k-points) on 16 vCPUs, summing to 1.9 min.", "r²SCAN+SOC single point with band energies, 4 runs (6 atoms, 100 k-points, bands at 195 k-points): 1.9 to 2.3 min each on 4 vCPUs (Intel Xeon), summing to 7.9 min.", "BoltzTraP2, band interpolation and Boltzmann transport, 3 runs (6 atoms, 12 bands): from 49 s (1,016 irreducible k-points) to 51 s (613 irreducible k-points) on 4 vCPUs (AMD EPYC), summing to 2.5 min.", "BoltzTraP2, band interpolation and search for valleys (6 atoms, 12 bands, 242 irreducible k-points): 10 s on 4 vCPUs (Intel Xeon).", "Together these used 79 vCPU-minutes."]}}